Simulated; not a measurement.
{"formula": "B5H11", "space_group": "P2_1/c", "property": "orbital make-up of the electronic states", "method": {"name": "r²SCAN+rVV10, with Löwdin's projections of the states", "program": "our DFT code", "known_error": "In our tests on 61 crystals, our DFT code and VASP agreed within 0.05 eV on a centre and 1 point on a share nine times in ten, but another choice of orbitals often changes a share by 10 to 60% of itself, and typically moves a centre by 0.1 eV, or by 0.3 for an early metal's d and 0.7 for a metal's p."}, "notes": ["Our DFT code projects the states on free atoms' orbitals, made orthogonal by Löwdin's method, and our own script averages over energy, so counts and shares are approximate.", "A shell's centre is the mean energy of the middle 80% of its filled states, over all its element's atoms, and its marks are the means around their 10% and 90% points. Its count includes its share of the bonds, so a formally empty shell has one too.", "Energies are from the valence-band top, and states are counted down to −12 eV, or −17 for B 2p. A shell may have gaps between its marks, so its centre is a mean and needn't be a level. Weight in a distant band can pull a mark far out, and the centre too.", "The shares of the highest filled and the lowest empty state are means over any states that are degenerate with them. Those within 0.3 eV can differ, since a flatter band nearby can outweigh that state.", "The rest of the states lies in shells that aren't named, such as most elements' outer s, or in no orbital, as between the atoms.", "The remaining notes are on the crystal's structure and ground state.", "In a crystal of molecules, the gap in r²SCAN+rVV10 was typically 35 to 45% narrower than by G₀W₀ in our tests."], "structure": {"cell": {"a": 6.767, "b": 8.157, "c": 11.714, "beta": 122.42}, "sites": [["B", "4e", -0.0112, 0.2138, 0.115], ["B", "4e", 0.1697, 0.1623, 0.2928], ["B", "4e", 0.2058, 0.0443, 0.1818], ["B", "4e", 0.4525, 0.1091, 0.3297], ["B", "4e", 0.4793, 0.1071, 0.1906], ["H", "4e", 0.0165, 0.1679, 0.5639], ["H", "4e", 0.0628, 0.2045, 0.7344], ["H", "4e", 0.1044, 0.1105, 0.3615], ["H", "4e", 0.1269, 0.1285, 0.0757], ["H", "4e", 0.1415, 0.5941, 0.6631], ["H", "4e", 0.2066, 0.6677, 0.4309], ["H", "4e", 0.3736, 0.2364, 0.3697], ["H", "4e", 0.3827, 0.5046, 0.2941], ["H", "4e", 0.4136, 0.6981, 0.1934], ["H", "4e", 0.4378, 0.2143, 0.1116], ["H", "4e", 0.4386, 0.5192, 0.0779]], "relaxed_in": "r²SCAN+rVV10", "starting_structure": "a calculated one from the Materials Project"}, "values": {"filled_shells": {"B 2p": {"electrons_per_atom": 2.4, "centre_eV": -2.93, "lower_mark_eV": -7.9, "upper_mark_eV": -0.5}, "H 1s": {"electrons_per_atom": 0.9, "centre_eV": -3.38, "lower_mark_eV": -9.0, "upper_mark_eV": -0.8}}, "shares_within_0.3_eV_of_the_valence_band_top_percent": {"B 2p": 69, "H 1s": 29, "the rest": 2}, "shares_within_0.3_eV_of_the_conduction_band_bottom_percent": {"B 2p": 86, "H 1s": 8, "the rest": 6}, "shares_of_the_highest_filled_state_percent": {"B 2p": 71, "H 1s": 27, "the rest": 2}, "shares_of_the_lowest_empty_state_percent": {"B 2p": 84, "H 1s": 10, "the rest": 6}}, "ground_state": {"method": "r²SCAN+rVV10", "program": "our DFT code", "energy_above_hull_meV_per_atom": 32, "magnetic_order": "none"}, "run_times": {"this_property": ["Our DFT code, r²SCAN+rVV10 single point with density of states (64 atoms, 36 k-points, 336-point k-mesh for the density of states): 51 s on 16 vCPUs (AMD EPYC)."]}}